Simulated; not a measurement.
{"formula": "Ba6IrPd2", "space_group": "Pnnm", "property": "electric field gradients and quadrupole couplings", "method": {"name": "r²SCAN", "program": "our DFT code", "known_error": "These runs use our DFT code's usual PAW data, as the ground state did."}, "notes": ["The gradients are for atoms at rest. Vzz is the tensor's principal value of largest size. A coupling is the size of eQVzz/h, for the isotope's tabulated quadrupole moment Q (Stone, IAEA, INDC(NDS)-0833, 2021). A site's number counts its element's sites in the structure's order.", "Spin–orbit coupling is left out, which can move the gradients at and beside Ir. In our tests it moved some heavy elements' by next to nothing, and Bi's in Bi₂Se₃ by over half.", "The gradients are those of the magnetic state, whose order, uneven filling of the orbitals or slight distortion can give a site a gradient or an asymmetry that the structure's symmetry forbids. Where it makes a site's atoms differ, the largest is given. An NQR line leaves out the hyperfine field of that order, which would split it."], "caution": "Some of these results are doubtful; see the notes after them.", "structure": {"cell": {"a": 7.551, "b": 7.899, "c": 13.333}, "sites": [["Ba", "4g", 0.2151, 0.322, 0], ["Ba", "8h", 0.2326, 0.8366, 0.1616], ["Ir", "2a", 0, 0, 0], ["Pd", "4f", 0, 0.5, 0.1798]], "relaxed_in": "r²SCAN", "starting_structure": "a calculated one from the Alexandria database"}, "values": {"sites": {"Ba1": {"Vzz_1e21_V_per_m2": -1.4, "asymmetry": 0.5, "isotope": "137Ba", "quadrupole_coupling_size_MHz": 8.0, "highest_NQR_line_MHz": 4.16}, "Ba2": {"Vzz_1e21_V_per_m2": 6.31, "asymmetry": 0.82, "isotope": "137Ba", "quadrupole_coupling_size_MHz": 36.0, "highest_NQR_line_MHz": 19.9}, "Ir": {"Vzz_1e21_V_per_m2": 4.58, "asymmetry": 0.24, "Vzz_axis": "at 48° to its shortest bond (to Ba)", "isotope": "191Ir", "quadrupole_coupling_size_MHz": 90.5, "highest_NQR_line_MHz": 45.7}, "Pd": {"Vzz_1e21_V_per_m2": -0.83, "asymmetry": 0.49, "isotope": "105Pd", "quadrupole_coupling_size_MHz": 13.2, "highest_NQR_line_MHz": 3.79}}}, "ground_state": {"method": "r²SCAN", "program": "our DFT code", "energy_above_hull_meV_per_atom": 17, "magnetic_order": "ferromagnetic", "kind_of_order_is_decided_in_this_method": false}, "notes_on_the_results": {"notes": ["By Löwdin's projections in our DFT code, Ir's d orbitals hold 8.36 electrons, and dxy + dx²−y² − (dxz + dyz)/2 − dz² is 0.00, with z along the axis of Vzz. These counts move charge from anions to cations, so they compare only between sites with like neighbours, and to about 0.03 electron. A positive imbalance makes Vzz more positive, but uneven p orbitals, which aren't counted, often outweigh it.", "The gradient at Pd is what is left of large parts that cancel. In our repeats of gradients over 0.3 × 10²¹ V/m² that passed our other checks, our DFT code's and VASP's sizes differed by over a quarter at 3 of 36 sites of Pd.", "The gradient at Ir is less sure than the known error says.", "At Ba1, Ba2 and Pd, a coarser mesh of k-points may change the gradient by up to a quarter, or by 0.04 × 10²¹ V/m² where it is small.", "Where the asymmetry is near 1, Vzz's sign and axis say little.", "The remaining notes are on the crystal's structure and ground state.", "The magnetic order is undecided, since a rougher run with opposed spins, which are slight within the atomic spheres, ended near or below parallel spins and wasn't followed up. DFT often gives a metal weak moments that the real one lacks, so this one's may not be real."]}, "run_times": {"this_property": ["Our DFT code, r²SCAN single point with electric field gradients (18 atoms, 252 k-points, spin-polarised): 6.0 min on 16 vCPUs (Intel Xeon).", "Our DFT code, r²SCAN single point with electric field gradients on a coarser k-mesh as a check (18 atoms, 120 k-points, spin-polarised): 1.9 min on 16 vCPUs (Intel Xeon).", "Our DFT code, r²SCAN single point (18 atoms, 120 k-points, spin-polarised): 2.6 min on 16 vCPUs (AMD EPYC).", "Together these used 2.8 vCPU-hours."]}}